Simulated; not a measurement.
{"formula": "TlZnPuS3", "space_group": "Cmcm", "property": "effective masses", "method": {"name": "r²SCAN+rVV10 without spin–orbit coupling or phonons, as the bare bands' conductivity masses, averaged over each edge's carriers at 300 K", "program": "The DFT code and BoltzTraP2 26.3.1", "known_error": "We have no test on magnets or on bands as narrow as its electrons', whose masses depend strongly on the functional, and whose real carriers often hop as small polarons."}, "notes": ["A carrier's mass is the harmonic mean over directions.", "The distance to the next band is the least at one k-point, among the states within 0.1 eV of the edge.", "A density-of-states mass is that of one band with both spins which would hold as many carriers.", "The moments are held in their order, which a real crystal may have lost at 300 K. Another order, even of nearly the same energy, can halve or double a heavy mass.", "In reality an actinide's 5f bands are much changed by spin–orbit coupling and by correlation, which are left out, so the figures for any edge that is made of them are only a rough guide.", "Coordinates of k are in the reciprocal axes of the conventional cell.", "The remaining notes are on the crystal's structure and ground state.", "A partly filled 5f shell has several states in r²SCAN, and a calculation can end in one that is up to 0.1 eV per atom above the lowest, with another gap and another ranking of the magnetic orders.", "r²SCAN puts the filled 5f levels of plutonium too high and the empty ones too low, so the real gap may be much wider than r²SCAN's.", "With spin–orbit coupling a gap in r²SCAN+rVV10 is usually too narrow, so it needn't be nearer the real one than the gap without.", "r²SCAN+rVV10 can choose the wrong magnetic order, or give one to a crystal that really has none."], "caution": "Some of these results are doubtful; see the notes after them.", "values": {"electron_mass_mₑ": 4.1, "electron_masses_by_direction_mₑ": {"along c": 2.1, "along a": 4.4, "along b": 29}, "electron_density_of_states_mass_mₑ": 4.4, "effective_density_of_conduction_states_at_300_K_per_cm3": 2.3e+20, "conduction_bottom_at": "near k = (0.44, 1, 0)", "distance_to_the_next_conduction_band_of_its_spin_eV": 0.1, "distance_to_the_conduction_bottom_of_the_other_spin_eV": 0.98, "hole_mass_mₑ": 1.6, "hole_masses_by_direction_mₑ": {"along c": 0.65, "along a": 2.8, "along b": 38}, "hole_density_of_states_mass_mₑ": 1.9, "effective_density_of_valence_states_at_300_K_per_cm3": 6.5e+19, "valence_top_at": "Γ", "distance_to_the_next_valence_band_of_its_spin_eV": 0.05, "distance_to_the_valence_top_of_the_other_spin_eV": 1.27}, "structure": {"cell": {"a": 4.02, "b": 13.795, "c": 10.822}, "sites": [["Tl", "4c", 0, 0.2539, 0.25], ["Zn", "4c", 0, 0.5405, 0.25], ["Pu", "4a", 0, 0, 0], ["S", "4c", 0, 0.9411, 0.25], ["S", "8f", 0, 0.3714, 0.5698]], "relaxed_in": "r²SCAN+rVV10", "starting_structure": "a calculated one from the Alexandria database"}, "ground_state": {"method": "r²SCAN+rVV10", "program": "dft", "energy_above_hull_meV_per_atom": 53, "magnetic_order": "ferromagnetic", "kind_of_order_is_decided_in_this_method": false}, "notes_on_the_results": {"notes": ["The gap of these bands, 0.51 eV, is well under HSE06's, 2.21, so their edges may be other states than the real ones, or have other shapes.", "The remaining notes are on the crystal's structure and ground state.", "The ground state's moments on plutonium are the spins alone, without the orbital moments that spin–orbit coupling brings. The real moments on plutonium, and their order, may be quite different, or they may vanish.", "The magnetic order is undecided, since the lowest states are too close to rank with confidence."]}, "run_times": {"this_property": ["r²SCAN+rVV10 single point with band energies, 6 runs (12 atoms, 160 k-points, spin-polarised): from 44 s (bands at 236 k-points) to 4.6 min (bands at 250 k-points) on 16 vCPUs, summing to 12 min.", "BoltzTraP2, band interpolation and Boltzmann transport (12 atoms, 11 bands, 739 irreducible k-points): 16 s on 4 vCPUs (AMD EPYC).", "Together these used 3.2 vCPU-hours."]}}